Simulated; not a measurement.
{"formula": "KAlTe2", "space_group": "I4/mcm", "property": "lattice thermal conductivity", "of": {"temperature_K": 600}, "method": {"name": "the phonons' Boltzmann equation with three-phonon, four-phonon and isotope scattering, and wave-like tunnelling between branches, on forces from r²SCAN+rVV10", "program": "The DFT code, phono3py 4.13 and FourPhonon 1.3, with our own scripts for the force constants", "known_error": "In our test of r²SCAN near 300 K on 44 crystals that are bonded in three dimensions, it lay typically 13% above single crystals' measured values and 50% above polycrystals', and one in ten was off by a factor of 2."}, "notes": ["The crystal is taken as perfectly ordered, and any mixing of its elements on one kind of site, as in a solid solution, would usually lower the conductivity, and greatly if their masses differ widely.", "The conductivity is a mean over directions, for the perfect lattice as it is at 0 K, whether or not that survives to this temperature.", "The force constants were fitted to the forces in 90 randomly displaced supercells, with Born charges found by perturbation theory with r²SCAN.", "The strongest bonds set the cubic forces' share, which says little of a loosely held atom.", "The carriers' medians are weighted by the heat that each mode carries, and that of the free path needn't be the product of the other two. These medians follow whichever modes still carry the heat, so more scattering can raise them.", "The carriers' speed along a direction is only its part that way, and the figures that name no direction are of the mean.", "Branches are counted from the lowest at each wavevector.", "The phonons' mesh has 1,458 wavevectors, and a listed mode's share of the heat is that of all its equivalent wavevectors together. The modes nearest Γ also stand for the longer waves that the mesh misses, so their shares, and those of the lowest frequencies, depend on the mesh. The four-phonon rates are sampled at random, so the lifetime and share of a mode that is scattered mostly that way can be far off.", "Tunnelling between branches is in the conductivity, and is left out of the shares of the heat and of the medians.", "Wavevectors q are in the reciprocal axes of the conventional cell.", "The values leave out spin–orbit coupling.", "The remaining notes are on the crystal's structure and ground state.", "The gap in r²SCAN+rVV10 is typically 20 to 30% too narrow, by our tests.", "With spin–orbit coupling a gap in r²SCAN+rVV10 is usually too narrow, so it needn't be nearer the real one than the gap without."], "values": {"conductivity_W_per_m_K": 1.1, "conductivity_by_axis_W_per_m_K": {"a": 0.6, "b": 0.6, "c": 2.1}, "isotopically_pure_conductivity_W_per_m_K": 1.1, "conductivity_in_100_nm_grains_W_per_m_K": 0.94, "conductivity_by_axis_within_one_100_nm_grain_W_per_m_K": {"a": 0.5, "b": 0.5, "c": 1.8}, "frequency_below_which_heat_is_carried_in_100_nm_grains_cm-1": {"50%": 52, "90%": 298}, "percent_of_heat_by_the_lowest_three_branches_in_100_nm_grains": 56, "lattice_thermal_diffusivity_mm2_per_s": 0.86, "isochoric_heat_capacity_MJ_per_m3_K": 1.29, "heat_carriers": {"median_free_path_nm": 6.4, "median_speed_km_per_s": 1.8, "median_lifetime_ps": 4.0, "percent_of_heat_capacity_that_carries_half_the_heat": 2.9}, "heat_carriers_along_the_best_direction": {"median_speed_km_per_s": 1.5, "median_lifetime_ps": 3.7, "percent_of_heat_capacity_that_carries_half_the_heat": 3.3}, "heat_carriers_along_the_worst_direction": {"median_speed_km_per_s": 1.2, "median_lifetime_ps": 5.8, "percent_of_heat_capacity_that_carries_half_the_heat": 0.71}, "frequency_below_which_heat_is_carried_cm-1": {"50%": 46, "90%": 295}, "percent_of_heat_by_frequency_cm-1": {"0 to 50": 55, "50 to 100": 29, "100 to 150": 5, "150 to 200": 0, "200 to 250": 0, "250 to 300": 3, "300 to 350": 8}, "percent_of_heat_by_branch": {"1": 16, "2": 18, "3": 28, "4": 3, "5": 1, "6": 3, "7 to 24": 31}, "modes_that_carry_the_most_heat": [{"branch": 3, "at": "q = (0, 0, 1/9)", "equivalent_wavevectors": 2, "frequency_cm-1": 22, "speed_km_per_s": 4.0, "lifetime_ps": 62, "percent_of_heat": 4.7}, {"branch": 3, "at": "q = (1/9, 0, 1/9)", "equivalent_wavevectors": 8, "frequency_cm-1": 24, "speed_km_per_s": 3.6, "lifetime_ps": 13, "percent_of_heat": 2.5}, {"branch": 3, "at": "q = (1/9, 0, 0)", "equivalent_wavevectors": 4, "frequency_cm-1": 13, "speed_km_per_s": 3.0, "lifetime_ps": 29, "percent_of_heat": 1.8}, {"branch": 3, "at": "q = (1/9, 0, 2/9)", "equivalent_wavevectors": 8, "frequency_cm-1": 43, "speed_km_per_s": 3.6, "lifetime_ps": 13, "percent_of_heat": 1.8}, {"branch": 2, "at": "q = (1/9, 0, 1/9)", "equivalent_wavevectors": 8, "frequency_cm-1": 14, "speed_km_per_s": 2.1, "lifetime_ps": 24, "percent_of_heat": 1.6}, {"branch": 2, "at": "q = (1/9, 1/9, 1/9)", "equivalent_wavevectors": 8, "frequency_cm-1": 18, "speed_km_per_s": 2.1, "lifetime_ps": 26, "percent_of_heat": 1.4}, {"branch": 1, "at": "q = (1/9, 0, 0)", "equivalent_wavevectors": 4, "frequency_cm-1": 8, "speed_km_per_s": 1.8, "lifetime_ps": 57, "percent_of_heat": 1.4}, {"branch": 2, "at": "q = (2/9, 1/9, 1/9)", "equivalent_wavevectors": 16, "frequency_cm-1": 23, "speed_km_per_s": 2.0, "lifetime_ps": 13, "percent_of_heat": 1.1}], "heat_capacity_weighted_anharmonic_linewidth_percent_of_frequency": 3.9, "that_linewidth_without_four_phonon_scattering_percent": 2.3, "cubic_forces_at_classical_thermal_displacements_percent_of_harmonic": 29, "four_phonon_percent_of_heat_carrying_phonons_scattering": 26, "tunnelling_percent_of_conductivity": 8}, "structure": {"cell": {"a": 8.559, "c": 6.927}, "sites": [["K", "4a", 0, 0, 0.25], ["Al", "4b", 0, 0.5, 0.25], ["Te", "8h", 0.1654, 0.6654, 0]], "relaxed_in": "r²SCAN+rVV10", "starting_structure": "a calculated one from the Materials Project"}, "ground_state": {"method": "r²SCAN+rVV10", "program": "dft", "energy_above_hull_meV_per_atom": 0, "magnetic_order": "none"}, "notes_on_the_results": {"notes": ["The conductivity would be 57% higher without four-phonon scattering, and 1% lower in the relaxation-time approximation. The rise without four-phonon scattering is more than those collisions' share suggests, partly since it rests on modes with little other scattering, which are sampled coarsely.", "Our own correction for the longest sound waves, which phono3py's mesh samples poorly, gives 8% of the conductivity.", "The grains' walls are taken to scatter every phonon. The conductivity in grains includes 0.09 W/(m K) of tunnelling, which was calculated again with the walls' scattering added to the modes' widths. The values by axis within one grain include tunnelling.", "Tunnelling isn't calculated again for the mean values without four-phonon scattering and with one isotope of each element, but is held at 0.09 W/(m K).", "By the fitted force constants, the lowest optical mode at Γ is 62 cm⁻¹, moving the atoms mostly perpendicular to c, with 95% of its kinetic energy on Te; and the lowest mode of the waves that double the cell, at q = (1/2, 1/2, 0), is 40 cm⁻¹, moving the atoms mostly along c, with 87% of its kinetic energy on Te. A mode can be low because its atoms are heavy, so these shares needn't show which atom is held most loosely.", "A separate calculation of its harmonic spectrum, by frozen waves, found no imaginary mode at its own wavevectors."]}, "run_times": {"this_property": ["Drawing of randomly displaced supercells: 1 s on 4 vCPUs (Intel Xeon).", "r²SCAN+rVV10 single point, 86 runs: from 7 s (40 atoms, 4 k-points) to 22 s (40 atoms, 18 k-points) on 16 vCPUs (AMD EPYC), summing to 18 min.", "r²SCAN+rVV10 single point, 8 runs (24 atoms): from 9 s (2×2×2 k-mesh) to 11 s (9 k-points) on 4 vCPUs (AMD EPYC), summing to 82 s.", "r²SCAN DFPT permittivity and Born charges with their ground state (8 atoms, 4×4×4 k-mesh, further k-points of its own for the field's response): 22 s on 4 vCPUs (Intel Xeon 6975P-C).", "phono3py and FourPhonon, phonon Boltzmann transport with three-phonon scattering and randomly sampled four-phonon processes, after a fit of force constants to given forces (8 atoms, 1,458 three-phonon q-points): 2.8 min on 16 vCPUs (AMD EPYC).", "Together these used 5.6 vCPU-hours."]}}